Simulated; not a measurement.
{"formula": "KNi3(PO4)(P2O7)", "space_group": "P2_1/c", "property": "altermagnetism and spin splitting", "method": {"name": "r²SCAN+U (U = 2.4 eV on Ni)", "program": "dft", "known_error": "Its classing of a given order agreed with a second analysis for all 137 antiferromagnets in our tests, so it is as sure as the calculated order and structure."}, "notes": ["These values belong to the calculated collinear order, which may well not be the real one, and another order would have others.", "The remaining notes are on the crystal's structure and ground state.", "In our tests on oxides of divalent Mn or Ni, the gap in r²SCAN with a U was mostly too narrow, by up to 1.8 eV.", "r²SCAN+U can choose the wrong magnetic order, or give one to a crystal that really has none."], "caution": "The crystal's structure or ground state is in some doubt; see the notes after the results.", "structure": {"cell": {"a": 9.865, "b": 9.395, "c": 10.065, "beta": 119.95}, "sites": [["K", "4e", 0.0836, 0.2365, 0.0824], ["Ni", "4e", 0.2376, 0.6287, 0.8765], ["Ni", "4e", 0.4051, 0.1311, 0.8975], ["Ni", "4e", 0.4148, 0.6311, 0.2361], ["P", "4e", 0.0979, 0.5597, 0.2474], ["P", "4e", 0.2699, 0.5741, 0.5774], ["P", "4e", 0.3969, 0.1623, 0.5687], ["O", "4e", 0.0438, 0.5242, 0.8613], ["O", "4e", 0.0857, 0.7194, 0.2335], ["O", "4e", 0.1262, 0.52, 0.4188], ["O", "4e", 0.2407, 0.5212, 0.7009], ["O", "4e", 0.2483, 0.5085, 0.25], ["O", "4e", 0.2664, 0.2286, 0.4234], ["O", "4e", 0.2706, 0.7364, 0.5635], ["O", "4e", 0.3914, 0.5003, 0.0654], ["O", "4e", 0.4025, 0.2247, 0.715], ["O", "4e", 0.4177, 0.5036, 0.5845], ["O", "4e", 0.4475, 0.7295, 0.916]], "relaxed_in": "r²SCAN+U (U = 2.4 eV on Ni)", "starting_structure": "a measured one from the Crystallography Open Database"}, "values": {"is_altermagnet": false, "largest_spin_moment_within_a_sphere_μB": 1.75, "best_other_order_less_best_altermagnet_meV_per_magnetic_atom": -0.9}, "ground_state": {"method": "r²SCAN+U", "program": "dft", "energy_above_hull_meV_per_atom": 0, "magnetic_order": "antiferromagnetic", "kind_of_order_is_decided_in_this_method": false}, "notes_on_the_results": {"notes": ["In the calculated order, spins are parallel out to 3.14 Å, and opposed in all of the Ni2–Ni2 pairs at 3.16 Å and in all of the Ni2–Ni3 pairs at 3.20 Å. An element's sites are numbered as they come in the structure. The real crystal's pattern can be another.", "It isn't an altermagnet, since an inversion takes one spin's atoms to the other's, which makes the two spins' bands the same at every k-point. Of the orders that were searched, the best altermagnet lies 0.9 meV per Ni higher. That compares the best order of each sort on the structure and k-points of the search's rougher runs, and so leaves out what each gains by relaxing.", "The remaining notes are on the crystal's structure and ground state.", "The magnetic order is undecided, since the lowest states are too close to rank with confidence.", "The gap depends on the order: in r²SCAN+U and on the same k-points, another state, with a net moment of 2.0 μB per formula unit, has a gap that is 0.15 eV narrower."]}}